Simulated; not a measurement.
{"formula": "Sr2NiTeO6", "space_group": "C2/m", "property": "electric field gradients and quadrupole couplings", "method": {"name": "r²SCAN+U (U = 2.4 eV on Ni)", "program": "our DFT code", "known_error": "In our tests on 74 crystals, none a known magnet or with a U, 83 quadrupole couplings lay typically 10% from the measured ones, but small ones can be far off, and in four salts with nearly degenerate d orbitals Fe's Mössbauer splittings were mostly 1.6 to 3 times too large."}, "notes": ["The gradients are for atoms at rest. Vzz is the tensor's principal value of largest size. A coupling is the size of eQVzz/h, for the isotope's tabulated quadrupole moment Q (Stone, IAEA, INDC(NDS)-0833, 2021). A site's number counts its element's sites in the structure's order.", "Spin–orbit coupling is left out, which can move the gradients at and beside Te. In our tests it moved some heavy elements' by next to nothing, and Bi's in Bi₂Se₃ by over half.", "The gradient at Ni is less sure than the known error says. In our repeats of gradients over 0.3 × 10²¹ V/m² that passed our other checks, our DFT code's and VASP's sizes differed by over a quarter at 17 of 48 sites of Ni and 12 of 44 of Ir, against 4% of all others.", "The gradients are those of the magnetic state, whose order, uneven filling of the orbitals or slight distortion can give a site a gradient or an asymmetry that the structure's symmetry forbids. Where it makes a site's atoms differ, the largest is given. An NQR line leaves out the hyperfine field of that order, which would split it.", "The remaining notes are on the crystal's structure and ground state.", "In our tests on oxides of divalent Mn or Ni, the gap in r²SCAN with a U was mostly too narrow, by up to 1.8 eV.", "r²SCAN+U can choose the wrong magnetic order, or give one to a crystal that really has none."], "values": {"sites": {"Sr": {"Vzz_1e21_V_per_m2": -2.86, "asymmetry": 0.51, "isotope": "87Sr", "quadrupole_coupling_size_MHz": 21.1, "highest_NQR_line_MHz": 3.44}, "Ni": {"Vzz_1e21_V_per_m2": -0.43, "asymmetry": 0.21, "isotope": "61Ni", "quadrupole_coupling_size_MHz": 1.7, "highest_NQR_line_MHz": 0.857}, "Te": {"Vzz_1e21_V_per_m2": 0.51, "asymmetry": 0.56}, "O1": {"Vzz_1e21_V_per_m2": 12.2, "asymmetry": 0.03, "Vzz_axis": "towards a neighbouring Te", "isotope": "17O", "quadrupole_coupling_size_MHz": 7.52, "highest_NQR_line_MHz": 2.26}, "O2": {"Vzz_1e21_V_per_m2": 12.2, "asymmetry": 0.01, "Vzz_axis": "along its bonds to Ni and Te", "isotope": "17O", "quadrupole_coupling_size_MHz": 7.56, "highest_NQR_line_MHz": 2.27}}}, "structure": {"cell": {"a": 9.681, "b": 5.584, "c": 5.648, "beta": 125.54}, "sites": [["Sr", "4i", 0.2503, 0, 0.7475], ["Ni", "2a", 0, 0, 0], ["Te", "2d", 0, 0.5, 0.5], ["O", "4i", 0.2596, 0, 0.2026], ["O", "8j", 0.0303, 0.258, 0.2915]], "relaxed_in": "r²SCAN+U (U = 2.4 eV on Ni)", "starting_structure": "a calculated one from the Materials Project"}, "ground_state": {"method": "r²SCAN+U", "program": "our DFT code", "energy_above_hull_meV_per_atom": 0, "magnetic_order": "antiferromagnetic"}, "notes_on_the_results": {"notes": ["By Löwdin's projections, O1's p orbital along the axis of Vzz holds 1.51 electrons, and the two across it 1.79 each on average; O2's p orbital along the axis of Vzz holds 1.51 electrons, and the two across it 1.80 each on average. These counts move charge from anions to cations, so they compare only between sites with like neighbours, and to about 0.03 electron. They can explain a change of tens of percent in a gradient, but no smaller one."]}, "run_times": {"this_property": ["Our DFT code, r²SCAN+U single point with electric field gradients (20 atoms, 192 k-points, spin-polarised): 35 s on 16 vCPUs (AMD EPYC).", "Our DFT code, r²SCAN+U single point (20 atoms, 192 k-points, spin-polarised): 43 s on 16 vCPUs (AMD EPYC).", "Together these used 21 vCPU-minutes."]}}